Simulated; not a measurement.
{"material": "KTa₀.₇₅Nb₀.₂₅O₃/Y₀.₅Bi₀.₅ScO₃ on SrHf₀.₅Sn₀.₅O₃(001)", "family": "junctions of perovskite oxides", "design": {"substrate": "SrHf0.5Sn0.5O3", "face": "001", "first": "KTa0.75Nb0.25O3", "second": "Y0.5Bi0.5ScO3"}, "junction": "KTa₀.₇₅Nb₀.₂₅O₃/Y₀.₅Bi₀.₅ScO₃ on SrHf₀.₅Sn₀.₅O₃(001)", "structure": "perovskite", "substrate": "SrHf₀.₅Sn₀.₅O₃", "face": "(001)", "method": {"program": "dft", "version": "0.2.0 for most permittivities and relaxations of superlattices", "settings": "PAW at 520 eV. Each layer is relaxed in r²SCAN as a strained bulk crystal. Its band edges are those of a dielectric-dependent hybrid, which is PBE0 with its share of exact exchange set once to the inverse of the layer's electronic permittivity in r²SCAN. r²SCAN adds the shifts from a finer k-mesh and from spin–orbit coupling. The potentials at the atoms of an r²SCAN superlattice line up the two layers, whose middles are held while the interfaces relax, and the barriers are the mean of its two interfaces'."}, "check_against_measurements": {"summary": "The barrier for holes was compared with five measured junctions (Schafranek et al., 2011; Treske et al., 2015; Baniecki et al., 2017; Kim et al., 2019; Hoffmann et al., 2026), which are too few for a verdict. Two of the five are photoemission values that their authors think 0.3 and 0.4 eV too small, and two more junctions were left out since laboratories disagree. Its mean error was 0.58 eV in a value, more than the measured values' mean size of 0.34 eV, and 0.43 eV in a change between two junctions, which beats predicting no change (0.73 eV) only through one of the five. Two barriers calculated as 1.1 eV were measured as 0.16 and 0.30 eV, and one calculated as −0.54 eV as 0.15 eV. HSE06, which hadn't been chosen beforehand, did better on the same five, with 0.37 eV in a value and 0.16 eV in a change. The barrier for electrons did worse than predicting no change, with a mean error of 1.2 eV on six junctions, whose values were derived from valence offsets and gaps, or from tunnelling fits that their authors call underestimates (Kim et al., 2017 and 2019; Cho et al., 2021). Alloys and the gaps are unchecked.", "properties": {"barrier for holes": {"bar": "missed, with too few cases, an error in a change of 0.43 eV, against a bar of 0.35 and 0.73 for predicting no change, and an error in a value of 0.58 eV, against a bar of 0.17", "least_change_taken_as_resolved": "0.75 eV"}}, "failed": {"barrier for electrons": "an error in a change of 0.83 eV, against a bar of 0.13 and 0.27 for predicting no change"}}, "warnings": "An alloy is one small ordered cell, the interfaces are undoped, and the atoms don't vibrate. Whether a layer could be grown, or would relax its strain, separate or take another structure, is untested. Each bulk layer keeps a centre of inversion, so a ferroelectric is calculated unpolarised. The superlattice's free planes can polarise. In five junctions with a titanate, barring their moves in the plane changed the r²SCAN line-up by up to 0.05 eV. Relaxed in the DFT code's r²SCAN, eleven alloys' lattice constants lay from 0.1% below to 0.8% above the interpolated ones, so an alloy's strains can be out by that much. Two B cations in equal amounts are in rock-salt order, whose gap may be far from a random alloy's. The layers share an AO plane at one interface and a BO₂ plane at the other, and the barriers are the mean of the two. Those planes leave no charge even where the cations' valences differ, so any electron gas is left out.", "definitions": "The barrier for electrons is the second layer's conduction edge less the first's, and that for holes is the first's valence edge less the second's. Of the four methods, the last is the result, and the only one that the check against measurements speaks of. The substrate only sets the lattice in the plane. Strain is positive under tension, against a lattice that in an alloy is interpolated linearly between calculated ones.", "barriers_from_the_first_layer_into_the_second_eV": {"r²SCAN": {"electrons": 1.955, "holes": -0.371}, "HSE06": {"electrons": 1.973, "holes": -0.58}, "dielectric-dependent hybrid": {"electrons": 1.947, "holes": -0.524}, "that hybrid with spin–orbit coupling": {"electrons": 1.334, "holes": -0.522}}, "calculated_alignment": "staggered (type II)", "layers": [{"material": "KTa₀.₇₅Nb₀.₂₅O₃", "is_an_ordered_model_of_an_alloy": true, "strains_along_the_cell_vectors_in_the_plane_percent": [1.88, 1.88], "principal_strains_in_the_plane_percent": [1.88, 1.88], "strain_along_the_growth_percent": -0.65, "mean_bonds_A": {"Ta–O": 2.016, "Nb–O": 2.019}, "mean_B_O_B_angles_degrees": {"in the plane": 180.0, "across the plane": 180.0}, "electronic_permittivity_r2scan": 5.18, "share_of_exact_exchange": 0.193, "orbitals_of_the_edges_r2scan": {"valence": {"O 2p": 1.0}, "conduction": {"O 2p": 0.005, "Ta 5d": 0.432, "Nb 4d": 0.562}}, "gap_eV": {"r²SCAN": 2.168, "HSE06": 3.08, "dielectric-dependent hybrid": 3.338, "that hybrid with spin–orbit coupling": 3.294}, "structure_before_relaxing_A": {"symbols": ["O", "O", "O", "O", "O", "O", "O", "O", "O", "O", "O", "O", "Ta", "Ta", "Ta", "Nb", "K", "K", "K", "K"], "cell": [[5.751, 0.0, 0.0], [0.0, 5.751, 0.0], [0.0, 0.0, 7.894388]], "positions": [[1.293975, 1.581525, -0.197366], [4.169475, 1.293975, 0.197366], [1.581525, 4.457025, -0.197366], [4.457025, 4.169475, 0.197366], [0.287542, 0.0, 1.973597], [2.587958, 2.8755, 1.973597], [1.293975, 1.581525, 4.14456], [4.169475, 1.293975, 3.749829], [1.581525, 4.457025, 4.14456], [4.457025, 4.169475, 3.749829], [-0.287542, 0.0, 5.920791], [3.163042, 2.8755, 5.920791], [0.0, 0.0, 0.0], [2.8755, 2.8755, 0.0], [0.0, 0.0, 3.947194], [2.8755, 2.8755, 3.947194], [2.8755, 0.0, 1.973597], [0.0, 2.8755, 1.973597], [2.8755, 0.0, 5.920791], [0.0, 2.8755, 5.920791]]}, "structure_after_relaxing_A": {"symbols": ["O", "O", "O", "O", "O", "O", "O", "O", "O", "O", "O", "O", "Ta", "Ta", "Ta", "Nb", "K", "K", "K", "K"], "cell": [[5.751, 0.0, 0.0], [0.0, 5.751, 0.0], [1e-05, 3.4e-05, 7.931419]], "positions": [[1.438281, 1.438293, 7.931357], [4.312729, 1.438311, 3e-06], [1.438281, 4.312722, 7.931416], [4.312729, 4.31274, 6.2e-05], [3.6e-05, -2.9e-05, 1.981345], [2.875455, 2.875487, 1.983235], [1.434949, 1.434901, 3.965765], [4.316075, 1.434972, 3.965709], [1.434934, 4.316062, 3.96571], [4.316061, 4.316133, 3.965654], [5.750974, 6.2e-05, 5.950074], [2.875555, 2.875547, 5.948184], [-0.0, 0.0, -0.0], [2.8755, 2.8755, -0.0], [5e-06, 1.7e-05, 3.965709], [2.875505, 2.875517, 3.965709], [2.875492, 3e-06, 1.986528], [-5e-06, 2.875439, 1.986585], [2.875518, 3e-05, 5.944891], [1.5e-05, 2.875595, 5.944834]]}}, {"material": "Y₀.₅Bi₀.₅ScO₃", "is_an_ordered_model_of_an_alloy": true, "strains_along_the_cell_vectors_in_the_plane_percent": [2.04, 2.04], "principal_strains_in_the_plane_percent": [2.04, 2.04], "strain_along_the_growth_percent": -1.76, "mean_bonds_A": {"Sc–O": 2.129}, "mean_B_O_B_angles_degrees": {"in the plane": 142.9, "across the plane": 138.1}, "electronic_permittivity_r2scan": 5.17, "share_of_exact_exchange": 0.193, "orbitals_of_the_edges_r2scan": {"valence": {"O 2p": 0.834, "Bi 6s": 0.16}, "conduction": {"O 2s": 0.062, "O 2p": 0.124, "Sc 3d": 0.22, "Y 5s": 0.017, "Y 4d": 0.08, "Bi 6s": 0.008, "Bi 6p": 0.482}}, "gap_eV": {"r²SCAN": 3.753, "HSE06": 4.473, "dielectric-dependent hybrid": 4.761, "that hybrid with spin–orbit coupling": 4.106}, "structure_before_relaxing_A": {"symbols": ["O", "O", "O", "O", "O", "O", "O", "O", "O", "O", "O", "O", "Sc", "Sc", "Sc", "Sc", "Y", "Bi", "Y", "Bi"], "cell": [[5.751, 0.0, 0.0], [0.0, 5.751, 0.0], [0.0, 0.0, 7.873991]], "positions": [[1.293975, 1.581525, -0.196862], [4.169475, 1.293975, 0.196862], [1.581525, 4.457025, -0.196862], [4.457025, 4.169475, 0.196862], [0.287532, 0.0, 1.968498], [2.587968, 2.8755, 1.968498], [1.293975, 1.581525, 4.133858], [4.169475, 1.293975, 3.740133], [1.581525, 4.457025, 4.133858], [4.457025, 4.169475, 3.740133], [-0.287532, 0.0, 5.905493], [3.163032, 2.8755, 5.905493], [0.0, 0.0, 0.0], [2.8755, 2.8755, 0.0], [0.0, 0.0, 3.936995], [2.8755, 2.8755, 3.936995], [2.8755, 0.0, 1.968498], [0.0, 2.8755, 1.968498], [2.8755, 0.0, 5.905493], [0.0, 2.8755, 5.905493]]}, "structure_after_relaxing_A": {"symbols": ["O", "O", "O", "O", "O", "O", "O", "O", "O", "O", "O", "O", "Sc", "Sc", "Sc", "Sc", "Y", "Bi", "Y", "Bi"], "cell": [[5.751, 0.0, 0.0], [0.0, 5.751, 0.0], [0.0, 0.0, 7.829914]], "positions": [[1.134405, 1.74431, 7.326097], [3.920799, 1.06615, 0.446063], [1.830201, 4.68485, 7.383851], [4.616595, 4.00669, 0.503818], [0.723407, 0.18017, 1.957479], [2.196275, 3.204074, 1.957479], [1.134405, 1.74431, 4.418775], [3.920799, 1.06615, 3.468894], [1.830201, 4.68485, 4.36102], [4.616595, 4.00669, 3.41114], [5.027593, -0.18017, 5.872436], [3.554725, 2.546926, 5.872436], [0.0, 0.0, -0.0], [2.8755, 2.8755, -0.0], [0.0, 0.0, 3.914957], [2.8755, 2.8755, 3.914957], [2.899581, -0.296526, 1.957479], [-0.07257, 2.671578, 1.957479], [2.851419, 0.296526, 5.872436], [0.07257, 3.079422, 5.872436]]}}], "superlattice": {"thicknesses_A": {"KTa₀.₇₅Nb₀.₂₅O₃": 21.8, "Y₀.₅Bi₀.₅ScO₃": 25.4}, "atoms_held": [1, 3, 6, 8, 11, 14, 17, 20, 23, 26, 29, 31, 34, 36, 39, 42, 45, 48, 51, 53, 56, 59, 63, 66, 70, 73, 76, 79, 82, 85, 89, 92, 95, 98, 102, 105, 108, 111, 115, 118], "structure_before_relaxing_A": {"symbols": ["O", "O", "O", "O", "O", "O", "O", "O", "O", "O", "O", "O", "O", "O", "O", "O", "O", "O", "O", "O", "O", "O", "O", "O", "O", "O", "O", "O", "O", "O", "O", "O", "O", "Ta", "Ta", "Ta", "Ta", "Ta", "Ta", "Ta", "Ta", "Nb", "Nb", "Nb", "K", "K", "K", "K", "K", "K", "K", "K", "K", "K", "K", "O", "O", "O", "O", "O", "O", "O", "O", "O", "O", "O", "O", "O", "O", "O", "O", "O", "O", "O", "O", "O", "O", "O", "O", "O", "O", "O", "O", "O", "O", "O", "O", "O", "O", "O", "O", "O", "O", "O", "Sc", "Sc", "Sc", "Sc", "Sc", "Sc", "Sc", "Sc", "Sc", "Sc", "Sc", "Sc", "Sc", "Y", "Y", "Y", "Bi", "Bi", "Bi", "Y", "Y", "Y", "Y", "Bi", "Bi", "Bi"], "cell": [[5.751, 0.0, 0.0], [0.0, 5.751, 0.0], [2.8e-05, 9.4e-05, 47.258623]], "positions": [[1.438299, 1.438353, 47.258561], [1.438281, 1.438293, 7.931357], [1.438291, 1.438327, 15.862776], [4.312739, 1.438345, 7.931422], [4.312749, 1.438379, 15.862841], [1.438271, 4.312688, -3e-06], [1.438281, 4.312722, 7.931416], [1.438291, 4.312756, 15.862835], [4.312739, 4.312774, 7.931481], [4.312749, 4.312808, 15.8629], [3.6e-05, 5.750971, 1.981345], [4.6e-05, 5.751005, 9.912764], [5.6e-05, 3.9e-05, 17.844183], [2.875455, 2.875487, 1.983235], [2.875465, 2.875521, 9.914654], [2.875475, 2.875555, 17.846073], [1.434949, 1.434901, 3.965765], [1.434959, 1.434935, 11.897184], [1.434969, 1.434969, 19.828603], [4.316075, 1.434972, 3.965709], [4.316085, 1.435006, 11.897128], [4.316095, 1.43504, 19.828547], [1.434934, 4.316062, 3.96571], [1.434944, 4.316096, 11.897129], [1.434954, 4.31613, 19.828548], [4.316061, 4.316133, 3.965654], [4.316071, 4.316167, 11.897073], [4.316081, 4.316201, 19.828492], [5.750974, 6.2e-05, 5.950074], [5.750984, 9.6e-05, 13.881493], [2.875555, 2.875547, 5.948184], [2.875565, 2.875581, 13.879603], [2.875575, 2.875615, 21.811022], [0.0, 0.0, 0.0], [1e-05, 3.4e-05, 7.931419], [2e-05, 6.8e-05, 15.862838], [2.87551, 2.875534, 7.931419], [2.87552, 2.875568, 15.862838], [5e-06, 1.7e-05, 3.965709], [1.5e-05, 5.1e-05, 11.897128], [2.5e-05, 8.5e-05, 19.828547], [2.875505, 2.875517, 3.965709], [2.875515, 2.875551, 11.897128], [2.875525, 2.875585, 19.828547], [2.875492, 5.751003, 1.986528], [2.875502, 3.7e-05, 9.917947], [2.875512, 7.1e-05, 17.849366], [5.750995, 2.875439, 1.986585], [5.751005, 2.875473, 9.918004], [1.5e-05, 2.875507, 17.849423], [2.875518, 3e-05, 5.944891], [2.875528, 6.4e-05, 13.87631], [1.5e-05, 2.875595, 5.944834], [2.5e-05, 2.875629, 13.876253], [3.5e-05, 2.875663, 21.807672], [1.134433, 1.744404, 23.265063], [1.134433, 1.744404, 31.094977], [1.134433, 1.744404, 38.924891], [3.920827, 1.066244, 24.214943], [3.920827, 1.066244, 32.044857], [3.920827, 1.066244, 39.874771], [3.920799, 1.06615, 0.446063], [1.830229, 4.684944, 23.322817], [1.830229, 4.684944, 31.152731], [1.830229, 4.684944, 38.982645], [4.616622, 4.006784, 24.272698], [4.616622, 4.006784, 32.102612], [4.616622, 4.006784, 39.932526], [4.616595, 4.00669, 0.503818], [0.723434, 0.180264, 25.726359], [0.723434, 0.180264, 33.556273], [0.723435, 0.180264, 41.386187], [2.196302, 3.204168, 25.726359], [2.196302, 3.204168, 33.556273], [2.196302, 3.204168, 41.386187], [1.134433, 1.744404, 28.187655], [1.134433, 1.744404, 36.017569], [1.134433, 1.744404, 43.847483], [3.920826, 1.066244, 27.237774], [3.920826, 1.066244, 35.067688], [3.920826, 1.066244, 42.897602], [1.830229, 4.684944, 28.1299], [1.830229, 4.684944, 35.959814], [1.830229, 4.684944, 43.789728], [4.616622, 4.006784, 27.18002], [4.616622, 4.006784, 35.009934], [4.616622, 4.006784, 42.839848], [5.027621, 5.570924, 21.811402], [5.02762, 5.570924, 29.641316], [5.02762, 5.570924, 37.47123], [5.027621, 5.570924, 45.301144], [3.554752, 2.54702, 29.641316], [3.554752, 2.54702, 37.47123], [3.554752, 2.54702, 45.301144], [2.8e-05, 9.4e-05, 23.76888], [2.8e-05, 9.4e-05, 31.598794], [2.8e-05, 9.4e-05, 39.428708], [2.875528, 2.875594, 23.76888], [2.875528, 2.875594, 31.598794], [2.875528, 2.875594, 39.428708], [2.8755, 2.8755, -0.0], [2.8e-05, 9.4e-05, 27.683837], [2.8e-05, 9.4e-05, 35.513751], [2.8e-05, 9.4e-05, 43.343665], [2.875528, 2.875594, 27.683837], [2.875528, 2.875594, 35.513751], [2.875528, 2.875594, 43.343665], [2.899608, 5.454568, 25.726359], [2.899608, 5.454568, 33.556273], [2.899609, 5.454568, 41.386187], [5.678458, 2.671672, 25.726359], [5.678458, 2.671672, 33.556273], [5.678458, 2.671672, 41.386187], [2.851446, 0.29662, 21.811402], [2.851446, 0.29662, 29.641316], [2.851446, 0.29662, 37.47123], [2.851446, 0.29662, 45.301144], [0.072598, 3.079516, 29.641316], [0.072598, 3.079516, 37.47123], [0.072598, 3.079516, 45.301144]]}, "structure_after_relaxing_A": {"symbols": ["O", "O", "O", "O", "O", "O", "O", "O", "O", "O", "O", "O", "O", "O", "O", "O", "O", "O", "O", "O", "O", "O", "O", "O", "O", "O", "O", "O", "O", "O", "O", "O", "O", "Ta", "Ta", "Ta", "Ta", "Ta", "Ta", "Ta", "Ta", "Nb", "Nb", "Nb", "K", "K", "K", "K", "K", "K", "K", "K", "K", "K", "K", "O", "O", "O", "O", "O", "O", "O", "O", "O", "O", "O", "O", "O", "O", "O", "O", "O", "O", "O", "O", "O", "O", "O", "O", "O", "O", "O", "O", "O", "O", "O", "O", "O", "O", "O", "O", "O", "O", "O", "Sc", "Sc", "Sc", "Sc", "Sc", "Sc", "Sc", "Sc", "Sc", "Sc", "Sc", "Sc", "Sc", "Y", "Y", "Y", "Bi", "Bi", "Bi", "Y", "Y", "Y", "Y", "Bi", "Bi", "Bi"], "cell": [[5.751, 0.0, 0.0], [0.0, 5.751, 0.0], [2.8e-05, 9.4e-05, 47.258623]], "positions": [[1.207391, 1.499376, 46.844314], [1.438281, 1.438293, 7.931357], [1.419814, 1.409345, 15.832366], [4.312739, 1.438345, 7.931422], [4.330416, 1.407006, 15.882135], [1.6143, 4.579769, 46.790688], [1.438281, 4.312722, 7.931416], [1.450364, 4.283591, 15.842705], [4.312739, 4.312774, 7.931481], [4.289939, 4.278781, 15.896398], [0.100053, 5.748676, 1.942092], [4.6e-05, 5.751005, 9.912764], [0.085065, -0.032067, 17.846783], [2.750755, 2.879955, 2.054089], [2.875465, 2.875521, 9.914654], [2.77185, 2.797194, 17.837936], [1.409158, 1.389107, 4.009633], [1.434959, 1.434935, 11.897184], [1.506186, 1.259628, 20.097023], [4.301512, 1.434569, 3.940371], [4.316085, 1.435006, 11.897128], [4.371939, 1.430081, 19.67641], [1.397866, 4.326606, 4.012653], [1.434944, 4.316096, 11.897129], [1.460756, 4.274316, 19.953637], [4.301795, 4.294369, 3.94385], [4.316071, 4.316167, 11.897073], [4.278945, 4.314949, 19.670657], [5.713787, -0.00479, 5.954352], [5.750984, 9.6e-05, 13.881493], [2.868875, 2.870486, 5.963183], [2.875565, 2.875581, 13.879603], [3.185624, 2.703636, 21.677272], [-0.082201, 0.032491, 0.017061], [1e-05, 3.4e-05, 7.931419], [0.006888, 0.121073, 15.866931], [2.87551, 2.875534, 7.931419], [2.866138, 2.992583, 15.859966], [0.146891, -0.017013, 4.001218], [1.5e-05, 5.1e-05, 11.897128], [-0.029769, 0.129543, 19.848667], [3.0332, 2.860505, 3.943252], [2.875515, 2.875551, 11.897128], [2.909868, 3.053146, 19.81241], [2.886404, 5.719502, 2.04526], [2.875502, 3.7e-05, 9.917947], [2.863732, 0.076139, 17.820482], [5.818867, 2.834245, 2.061862], [5.751005, 2.875473, 9.918004], [0.005709, 2.939486, 17.814353], [2.914384, -0.00536, 5.965904], [2.875528, 6.4e-05, 13.87631], [0.040917, 2.867839, 5.968069], [2.5e-05, 2.875629, 13.876253], [0.021828, 3.016289, 21.804619], [1.389857, 1.602739, 23.378317], [1.134433, 1.744404, 31.094977], [1.142401, 1.737858, 38.912454], [4.045284, 1.11541, 24.020057], [3.920827, 1.066244, 32.044857], [3.928774, 1.08178, 39.88468], [4.106057, 1.101404, 0.052235], [1.959726, 4.745583, 23.34827], [1.830229, 4.684944, 31.152731], [1.817731, 4.675607, 38.960178], [4.629732, 4.084602, 24.296303], [4.616622, 4.006784, 32.102612], [4.592264, 4.033195, 39.966596], [4.673088, 4.028384, 0.07413], [0.77504, 0.131467, 25.742742], [0.723434, 0.180264, 33.556273], [0.745094, 0.169261, 41.356761], [2.233552, 3.26121, 25.726277], [2.196302, 3.204168, 33.556273], [2.188646, 3.214821, 41.373365], [1.184115, 1.743845, 28.194444], [1.134433, 1.744404, 36.017569], [1.221906, 1.669335, 43.859366], [3.986233, 1.118668, 27.13502], [3.920826, 1.066244, 35.067688], [3.962514, 1.06604, 42.911802], [1.839864, 4.675606, 28.177356], [1.830229, 4.684944, 35.959814], [1.868569, 4.705539, 43.750041], [4.662597, 4.018093, 27.18996], [4.616622, 4.006784, 35.009934], [4.666135, 3.980457, 42.895932], [5.244369, 5.677632, 21.725169], [5.029331, 5.583432, 29.63252], [5.02762, 5.570924, 37.47123], [5.119408, 5.50995, 45.268539], [3.571642, 2.546096, 29.636498], [3.554752, 2.54702, 37.47123], [3.458766, 2.614658, 45.272547], [0.16031, 0.024245, 23.782349], [2.8e-05, 9.4e-05, 31.598794], [0.006003, 0.008011, 39.417388], [2.853031, 2.939601, 23.77644], [2.875528, 2.875594, 31.598794], [2.863425, 2.880824, 39.423667], [2.897611, 2.941362, 0.010852], [0.042993, 0.025913, 27.674742], [2.8e-05, 9.4e-05, 35.513751], [0.065625, 0.033496, 43.289504], [2.899382, 2.904689, 27.680209], [2.875528, 2.875594, 35.513751], [2.817854, 2.872693, 43.327873], [2.977092, 5.507484, 25.634027], [2.899608, 5.454568, 33.556273], [2.920963, 5.461533, 41.397039], [5.686367, 2.742415, 25.700778], [5.678458, 2.671672, 33.556273], [5.650622, 2.688608, 41.389415], [2.95473, 0.435545, 22.023143], [2.85004, 0.303992, 29.661685], [2.851446, 0.29662, 37.47123], [2.793163, 0.348651, 45.261118], [0.095111, 3.096015, 29.62241], [0.072598, 3.079516, 37.47123], [-0.100885, 3.198388, 45.343741]]}}, "run_times": ["r²SCAN relaxation of a strained layer in the DFT code, 4 runs (20 atoms): 43 to 75 s each on 16 vCPUs (Intel Xeon).", "r²SCAN bands and permittivity of a strained layer in the DFT code (20 atoms): 411 s on 16 vCPUs (AMD EPYC).", "r²SCAN, HSE06, dielectric-dependent hybrid and spin–orbit levels of a strained layer in the DFT code, 2 runs (20 atoms): 134 to 285 s each on 16 vCPUs (AMD EPYC, Intel Xeon).", "r²SCAN bands and permittivity of a strained layer in the DFT code (20 atoms): 132 s on 16 vCPUs (Intel Xeon).", "r²SCAN relaxation of the superlattice (120 atoms): 259 s on 16 vCPUs (AMD EPYC)."]}